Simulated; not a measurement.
{"formula": "MnNi2Al5", "space_group": "I4/mmm", "property": "optical response and colour of a metal", "method": {"name": "r²SCAN", "program": "dft", "known_error": "In our tests on 21 metals, its reflectance near 633 nm missed the measured one by 4 percentage points in the median, but by 19 to 28 in copper, TiN and AuAl₂, and in an earlier test by 38 in VN."}, "notes": ["The spectrum is that of independent particles, without local fields or spin–orbit coupling. The free electrons' damping isn't calculated, but taken as 0.1 eV. The transitions between bands are smeared by 0.1 eV, and their lifetimes, which would smooth peaks and dips, are left out.", "A reflectance is a flat surface's at normal incidence, and the colour is that of its mirror reflection in daylight. They and ε are means over polarisations. The film is free-standing and has that mean ε, and the sunlight is AM1.5G. The sphere is far smaller than the wavelength, and a value for a range is a mean over photon energy.", "These are the figures of the magnetic order that is given, and can change much with that order. The plasma energy and colour can be far off if the moments are false.", "The lowest plasmon is taken as the first energy at which ε₁ rises through zero with an ε₂ under 2, or under 5 if that zero is sharp. The strongest peak of energy loss can lie far higher. Over 8 eV ε₁ often grazes zero, so the plasmon can be many eV wide, and another zero could have counted. Its energy hasn't been tested against measurement.", "The remaining notes are on the crystal's structure and ground state.", "r²SCAN can give a metal moments that are too large, or that the real one lacks, and can choose the wrong order."], "structure": {"cell": {"a": 3.865, "c": 14.099}, "sites": [["Mn", "2a", 0, 0, 0], ["Ni", "4e", 0, 0, 0.2474], ["Al", "2b", 0, 0, 0.5], ["Al", "8g", 0, 0.5, 0.14]], "relaxed_in": "r²SCAN", "starting_structure": "a calculated one from the Alexandria database"}, "values": {"unscreened_plasma_energy_of_free_electrons_eV": 5.07, "least_unscreened_plasma_energy_over_polarisations_eV": 4.99, "polarisation_of_plasmon_and_onset": "none, as they are those of the mean ε", "lowest_plasmon_eV": 17.55, "interband_onset_eV": null, "reflectance_percent": {"450 nm": 55, "550 nm": 57, "633 nm": 58, "650 nm": 59}, "permittivity_at_633_nm": {"ε1": -3.0, "ε2": 25}, "interband_ε2": {"0.5 eV": 20, "0.75 eV": 23, "1 eV": 34, "1.25 eV": 33, "1.5 eV": 30, "2 eV": 24, "3 eV": 15, "5 eV": 12}, "plasmonic_quality_−ε1/ε2_at_633_nm": 0.12, "colour_CIELAB": {"L*": 80, "a*": 1, "b*": 2, "C*": 2}, "sunlight_absorbed_by_an_opaque_piece_percent": 40, "daylight_through_a_10_nm_film_percent": 20, "width_of_hyperbolic_range_eV": 0.0, "absorption_of_a_small_sphere_in_water_um2_per_um3": {"400 to 700 nm": 13, "700 to 1350 nm": 4.5}, "mean_interband_ε2_from_800_to_2500_nm": 29}, "ground_state": {"method": "r²SCAN", "program": "dft", "energy_above_hull_meV_per_atom": 56, "magnetic_order": "ferromagnetic"}, "notes_on_the_results": {"notes": ["The free electrons' plasma energy is 5.07 eV (5.1 across c and 5.0 along c). The mean ε₁ first rises through zero at 0.84 eV, but with an ε₂ of 32 that is too damped to count as a plasmon. The lowest zero that is sharp, or has little loss, is the plasmon at 17.55 eV.", "Up to 8 eV, the mean ε₂ of the transitions between bands has local peaks of 37 at 1.1 eV and 15 at 4.4 eV. It is already over 1 at 0.3 eV, the lowest energy that is looked at, so no onset is given. A clear window, in which it stays under 1 just above the plasmon, is looked for only where the plasmon lies under 5 eV.", "At 633 nm, by axis, ε is 0.65 + 21i across c and −10 + 33i along c. Depending on the polarisation, it reflects 54% across c and 67% along c, a contrast of 13 points.", "The absorption of a small sphere of it in water has no strong, clear peak between 0.5 and 5 eV, but rises to 44 μm² per μm³ by 5 eV. The sphere's plasmon needs ε₁ near −3.5 and a small ε₂.", "From 1.73 eV to 2.72 eV, ε₁ is negative for one polarisation and positive for another, and that is the widest of several such stretches. But to count as hyperbolic it has to be larger in size than ε₂ in both, and no such range is 0.05 eV wide. Within that stretch it comes nearest at 2.60 eV, where ε is 1.2 + 18i across c and −4.9 + 18i along c."]}, "run_times": {"this_property": ["r²SCAN single point with independent-particle optics (8 atoms, 972 k-points, 486-point k-mesh for the optics, 84 bands, k·p interpolation between the k-points, spin-polarised): 1.7 min on 4 vCPUs (AMD EPYC)."]}}